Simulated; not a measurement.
{"step": "Ir(CH3NC(CH3)NCH2)(CO)2* → Ir(CO)2* + CH3NC(CH3)NCH2*", "face": "IrAl(110)", "about": "Part of a network of reactions for the thermal atomic layer deposition of IrAl on itself. The slab was cut from the crystal at rev-vdW-DF2's lattice (a = 3.006 Å), and is 6.5 Å thick, with its lowest 50% of atoms held and Al and Ir outermost. In rev-vdW-DF2 it had the lowest surface energy, by only 1 to 3%, of 8 endings of 5 low-index faces that aren't polar, each in its smallest cell, at chemical potentials midway between those of the film's equilibria with its two neighbouring solids. In rev-vdW-DF2's tests of this slab with Cl, CO and an adatom, a finer k-mesh than the energies' moved an energy of adsorption by up to 0.04 eV (2.2%), a wider cell (where the site was the same) by 0.02 eV (1.0%), and more held layers by 0.08 eV (4.1%), where the percentages are of those energies' mean size.", "method": "Plane-wave PAW DFT in our DFT code. rev-vdW-DF2 made the structures and vibrations, from starts that learned potentials proposed, and r²SCAN+rVV10, optB88-vdW and RPBE are single points on those structures. optB88-vdW is close kin to rev-vdW-DF2, so their agreement shows little, and RPBE has no dispersion, so it binds large fragments too weakly. A star marks what is adsorbed. Each fragment is alone in its cell on a clean face, where a film that grows is crowded and rough. Energies are electronic, with no zero-point energy unless they say so. The slab is Al56Ir56, with its lowest 56 atoms held, in a cell of 1.79 nm² by 25 Å, with a dipole correction. Its k-mesh is 2×2 shifted for structures and 2×2 shifted for energies, which are extrapolated from a Gaussian smearing of 0.2 eV. Each energy had a search for lower electronic states. rev-vdW-DF2's also tested for a magnet, and the other methods have spin only where it found one. Wavenumbers are with the slab held still, so by the reduced mass the stretch of a bond to one of its atoms is too low, by up to about half where that atom is much the lighter. Reactants and products are each at their lowest found, and apart, from runs that aren't among those timed here. Atoms count as bonded within 1.22 times the sum of their covalent radii plus 0.1 Å, and hollows of different stacking aren't told apart.", "search": "The learned potential PET-MAD began 32 scans, and refined the lowest, which it also tried at 24 other places. Another learned potential climbed from 32 copies of the lowest tops. DFT tried 3 of the lowest paths, and a lower one may exist. Moves between sites and conformers are taken to be faster than the step. One calculator jumped between all these structures, which is the likely cause of any warning on its trajectory's energy.", "known_errors": ["Against 15 barriers of small molecules on Ru, Rh, Ir and NiAl, derived from measurements (three are those of functionals that match molecular beams, one of them RPBE), the mean absolute error was 0.41 eV (46% of the mean size) in rev-vdW-DF2, 0.50 (55%) in r²SCAN+rVV10, 0.35 (39%) in optB88-vdW and 0.16 (18%) in RPBE. On average rev-vdW-DF2 put the 7 from the gas 0.56 eV (77%) too low, the 5 splittings on the surface 0.29 eV (31%) too low and the 3 recombinations 0.28 eV (22%) too high. In rev-vdW-DF2, 29 differences between them of over 0.2 eV (0.87 on average) were 58% off, and 86% had the right sign. So rev-vdW-DF2 missed our pass mark (0.2 eV and 25%, with differences under 50% off and 85% right in sign). RPBE met it. Trends between faces are barely tested. No measured case had a halogen, a precursor or a large ligand, or was on Mo or a silicide.", "In all 26 whole reactions that were checked against tabulated enthalpies (of metal halides, carbonyls and RuO₄), all four methods put the way from the gaseous precursor to the film too far uphill, by a mean 1.6 to 1.9 eV a molecule (47% to 57% of the mean size). Their spread doesn't show this error, and how it's shared among the steps is unknown.", "A random 162 steps were searched again on PET-MAD alone, about three times as hard and from another seed. In rev-vdW-DF2 its top was over 0.1 eV lower (about 14% of a typical barrier) in 24, and that much higher in 11. Only 10 of the lower ones were converged saddles that lead to the products, and those were at most 0.5 eV lower.", "As a test of the program alone, VASP made r²SCAN+rVV10 single points on the same structures for 1099 steps of smaller fragments without spin. Its barriers differed from our DFT code's by a mean 0.004 eV (0.6% of their mean size), and by at most 0.03."], "outcome": "The top is a saddle that was converged on DFT's forces, with a negative curvature along its mode. DFT relaxations from its two sides gave the structures before and after it. Those could stop at 0.05 eV/Å, so either may be a shelf and no true minimum.", "top_above_the_reactants_eV": {"rev-vdW-DF2": 0.48, "r²SCAN+rVV10": 0.56, "optB88-vdW": 0.45, "RPBE": 0.68, "range": "0.23 eV, 42% of their mean size (0.11 eV without RPBE)"}, "reaction_energy_eV": {"rev-vdW-DF2": -0.66, "r²SCAN+rVV10": -0.68, "optB88-vdW": -0.78, "RPBE": -0.76, "range": "0.12 eV, 17% of their mean size (0.12 eV without RPBE)", "signs": "agree"}, "rates": {"about": "By transition-state theory, at kT/h over the highest in free energy of the top and the two sides, with no tunnelling, diffusion or count of equivalent paths. Where two fragments meet, a constant is per site, and is to be multiplied by both coverages. The adsorbate's atoms vibrate harmonically on a rigid slab, with imaginary modes and those under 50 cm⁻¹ raised to that, which understates the entropy of what is loosely bound.", "°C": [200, 300, 400], "forward": {"rev-vdW-DF2_zero_point_change_to_the_top_eV": -0.02, "rev-vdW-DF2_prefactor_over_the_top_at_300_°C_per_s": "1.9e+12", "log10_rate_constant_per_s": {"rev-vdW-DF2": [7.3, 8.2, 8.8], "r²SCAN+rVV10": [6.5, 7.5, 8.2], "optB88-vdW": [7.7, 8.5, 9.1], "RPBE": [5.3, 6.5, 7.4], "range": [2.4, 2.0, 1.7], "range_without_RPBE": [1.2, 1.0, 0.9]}}, "backward": {"rev-vdW-DF2_zero_point_change_to_the_top_eV": -0.03, "rev-vdW-DF2_prefactor_over_the_top_at_300_°C_per_s": "3.4e+11", "log10_rate_constant_per_s": {"rev-vdW-DF2": [-0.4, 1.7, 3.1], "r²SCAN+rVV10": [-1.4, 0.8, 2.4], "optB88-vdW": [-1.2, 1.0, 2.5], "RPBE": [-3.4, -0.8, 1.0], "range": [3.0, 2.5, 2.1], "range_without_RPBE": [1.0, 0.9, 0.7]}}}, "in_rev-vdW-DF2": {"apart": {"Ir(CH3NC(CH3)NCH2)(CO)2*": "Ir to 1 Al and 2 Ir; C to 1 Ir (×3)", "Ir(CO)2*": "Ir to 2 Al and 2 Ir", "CH3NC(CH3)NCH2*": "C to 1 Ir; N to 1 Al and 1 Ir; N to 1 Al"}, "along_the_path": {"before": {"eV_against_the_top_on_the_structures_mesh": -0.03, "parting_Ir1–N11_Å": 2.41, "bonded": "Ir to 1 Al and 2 Ir; C to 1 Ir (×2); N to 1 Al and 1 Ir; N to 1 Al"}, "top": {"eV_against_the_top_on_the_structures_mesh": 0.0, "parting_Ir1–N11_Å": 2.79, "bonded": "Ir to 1 Al and 2 Ir; C to 1 Ir (×2); N to 1 Al and 1 Ir; N to 1 Al"}, "after": {"eV_against_the_top_on_the_structures_mesh": -0.71, "parting_Ir1–N11_Å": 4.12, "bonded": "Ir to 2 Al and 2 Ir; C to 1 Ir (×2); N to 1 Al and 1 Ir; N to 1 Al"}}, "at_the_top": {"bonds_to_the_slab_Å": {"Ir1–Al(s)": [2.65], "Ir1–Ir(s)": [2.72, 2.87], "C2–Ir(s)": [2.14], "N5–Al(s)": [2.09], "N5–Ir(s)": [2.19], "N11–Al(s)": [2.0], "C16–Ir(s)": [2.05]}, "own_bonds_Å": {"C2–N5": 1.49, "Ir1–C6": 2.4, "N5–C6": 1.41, "C6–C7": 1.51, "C6–N11": 1.34, "N11–C12": 1.46, "Ir1–C16": 1.95, "C16–O17": 1.2, "Ir1–C18": 1.85, "C18–O19": 1.16}, "bader_charge_e": -1.48, "bader_charges_e": {"Ir1": 0.12, "C2": 0.14, "N5": -1.19, "C6": 0.8, "C7": 0.04, "N11": -1.27, "C12": 0.32, "C16": 0.7, "O17": -1.12, "C18": 0.89, "O19": -1.11}, "work_function_eV": {"clean": 5.18, "with_it": 4.82}, "d_band_centre_of_the_bonded_atoms_when_clean_eV": -1.7, "largest_move_of_a_slab_atom_Å": 0.24, "wavenumbers_cm-1": "48i 38 50 78 83 95 119 129 136 165 171 190 207 230 242 275 299 358 399 418 456 465 490 503 523 541 555 628 749 791 910 988 993 1075 1089 1118 1131 1142 1245 1348 1364 1407 1419 1424 1432 1447 1452 1686 1966 2911 2915 2929 2966 2976 3004 3036 3076", "structure_Å": "Ir1 0.00 0.00 2.08; C2 2.62 -2.06 1.80; H3 3.06 -2.89 2.36; H4 2.74 -1.13 2.38; N5 1.18 -2.32 1.51; C6 0.23 -2.34 2.55; C7 0.70 -2.60 3.96; H8 -0.03 -2.26 4.70; H9 1.66 -2.12 4.16; H10 0.83 -3.69 4.08; N11 -1.03 -2.59 2.17; C12 -2.09 -2.75 3.17; H13 -2.03 -1.99 3.96; H14 -2.05 -3.75 3.62; H15 -3.06 -2.63 2.66; C16 -1.89 0.40 1.80; O17 -2.82 0.65 2.51; C18 0.65 0.87 3.58; O19 1.04 1.49 4.48; Al(s) 0.99 -1.06 -0.14; Ir(s) 0.93 1.55 -0.15; Ir(s) -1.54 -0.13 -0.15; Ir(s) 3.48 -2.00 -0.17; Ir(s) 1.11 -3.70 -0.20; Al(s) -1.50 -2.80 0.24"}}, "notes": ["Whatever has over nine atoms other than H is in a wider cell than the rest. Each energy is taken against its own cell's clean slab."], "run_times": ["a search for a fragment's poses with the learned potential PET-MAD (131 atoms): 1,591 s on 16 vCPUs (Intel Xeon).", "a search for a step's saddles with the learned potential PET-MAD (131 atoms): 1,631 s on 16 vCPUs (Intel Xeon).", "rev-vdW-DF2 search for a saddle and its ends in our DFT code, with the learned potential PET-MAD choosing the steps, 2 runs (131 atoms): 1,133 to 2,011 s each on 16 vCPUs (AMD EPYC).", "rev-vdW-DF2 relaxation of a slab in our DFT code (112 atoms): 81 s on 16 vCPUs (AMD EPYC).", "rev-vdW-DF2 single point on a slab in our DFT code, with a search for lower electronic states, 3 runs (112 to 131 atoms): 57 to 543 s each on 16 vCPUs (AMD EPYC).", "r²SCAN+rVV10 single point on a slab in our DFT code, with a search for lower electronic states, 2 runs (112 to 131 atoms): 245 to 388 s each on 16 vCPUs (AMD EPYC, Intel Xeon).", "optB88-vdW single point on a slab in our DFT code, with a search for lower electronic states, 2 runs (112 to 131 atoms): 52 to 75 s each on 16 vCPUs (AMD EPYC).", "RPBE single point on a slab in our DFT code, with a search for lower electronic states, 2 runs (112 to 131 atoms): 50 to 117 s each on 16 vCPUs (AMD EPYC, Intel Xeon).", "searches for saddles and their ends with a learned potential, and not DFT (131 atoms): 39 s on one shared H100.", "rev-vdW-DF2 force constants of an adsorbate by finite differences in our DFT code, 4 runs (131 atoms): 648 to 2,475 s each on 16 vCPUs (AMD EPYC, Intel Xeon)."]}